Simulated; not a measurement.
{"formula": "LaTeF", "space_group": "P6_3/mmc", "property": "infrared spectrum", "method": {"name": "r²SCAN, from the harmonic vibrations at Γ and the Born charges", "program": "dft", "known_error": "In our tests of r²SCAN on 200 measured infrared and Raman lines of 41 crystals, half of the frequencies were within 1.6% and nine in ten within 7%, soft ones worst, but no intensity was compared with a measurement."}, "notes": ["By symmetry, the optical modes are 2E2g, seen in Raman spectra alone; 2A2u + 2E1u, seen in infrared spectra alone; and 2B1g + B2u + E2u, seen in neither.", "Only a few kinds of bond are examined in naming a mode's motion, so it may also stretch others.", "The lines are at their harmonic, transverse frequencies. Stability away from Γ wasn't calculated. Intensities are areas, averaged over directions and for a mole of the formula as it's written. A relative one has the largest as 100, and is null where symmetry forbids the line. Brackets give the direction of the field that is absorbed. Only the main shares of the kinetic energy are given.", "The values leave out spin–orbit coupling.", "The remaining notes are on the crystal's structure and ground state.", "The gap in r²SCAN is typically 20 to 30% too narrow, by our tests.", "With spin–orbit coupling a gap in r²SCAN is usually too narrow, so it needn't be nearer the real one than the gap without."], "values": {"infrared_active_lines": 4, "strongest_line_cm-1": 243, "its_intensity_km_per_mol": 577, "total_intensity_km_per_mol": 1139, "highest_polar_longitudinal_frequency_cm-1": 305, "lines": [{"frequency_cm-1": 75, "symmetry": "E2g", "relative_intensity": null, "raman_active": true, "kinetic_energy": "La 95%"}, {"frequency_cm-1": 82, "symmetry": "E2u", "relative_intensity": null, "raman_active": false, "kinetic_energy": "Te 100%"}, {"frequency_cm-1": 102, "symmetry": "E1u (⊥ c)", "relative_intensity": 42, "raman_active": false, "kinetic_energy": "Te 54%, La 45%"}, {"frequency_cm-1": 121, "symmetry": "A2u (∥ c)", "relative_intensity": 44, "raman_active": false, "kinetic_energy": "La 51%, Te 47%"}, {"frequency_cm-1": 130, "symmetry": "B1g", "relative_intensity": null, "raman_active": false, "kinetic_energy": "La 85%"}, {"frequency_cm-1": 135, "symmetry": "B2u", "relative_intensity": null, "raman_active": false, "kinetic_energy": "Te 100%"}, {"frequency_cm-1": 217, "symmetry": "A2u (∥ c)", "relative_intensity": 12, "raman_active": false, "kinetic_energy": "F 91%"}, {"frequency_cm-1": 243, "symmetry": "E1u (⊥ c)", "relative_intensity": 100, "raman_active": false, "kinetic_energy": "F 93%", "motion": "stretches La–F"}, {"frequency_cm-1": 248, "symmetry": "B1g", "relative_intensity": null, "raman_active": false, "kinetic_energy": "F 85%"}, {"frequency_cm-1": 254, "symmetry": "E2g", "relative_intensity": null, "raman_active": true, "kinetic_energy": "F 95%", "motion": "stretches La–F"}]}, "structure": {"cell": {"a": 4.312, "c": 9.073}, "sites": [["La", "2c", "1/3", "2/3", 0.25], ["Te", "2a", 0, 0, 0], ["F", "2d", "1/3", "2/3", 0.75]], "relaxed_in": "r²SCAN", "starting_structure": "a calculated one, made by putting other elements into a structure from the Materials Project or the Crystallography Open Database and relaxing it with the learned potential PET-OMat"}, "ground_state": {"method": "r²SCAN", "program": "dft", "energy_above_hull_meV_per_atom": 9, "magnetic_order": "none"}, "notes_on_the_results": {"notes": ["The Born charges, as means over directions and each element's atoms, are 4.44 for La, −2.55 for Te and −1.89 for F. A line's dipole needn't follow from the mean Born charges, since their principal values run from −2.14 to −1.40 for F.", "The remaining notes are on the crystal's structure and ground state.", "The crystal lies 9 meV per atom above another structure of this formula, one from OQMD in space group P-6m2."]}, "run_times": {"this_property": ["r²SCAN DFPT Γ-point phonons, permittivity and Born charges with their ground state (6 atoms, 196 k-points, further k-points of its own for the field's response): 26 s on 16 vCPUs (AMD EPYC)."]}}